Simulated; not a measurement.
{"formula": "Ba2CaIn2Bi4", "space_group": "C2/m", "property": "plasma frequency and Fermi velocity", "method": {"name": "r²SCAN+rVV10", "program": "The DFT code and BoltzTraP2 26.3.1", "known_error": "In our tests on 28 metals, its plasma frequencies missed the measured ones by 13% in the median and were mostly too high, most of all in the magnets Fe and FeSn, at 1.7 and 2.6 times the measured."}, "notes": ["BoltzTraP2 interpolated the bands from 524 irreducible k-points. The sums over the Fermi surface are at 300 K, without spin–orbit coupling. The plasma frequency is Drude's, unscreened. All electrons are taken to have one mean free path λ, which isn't calculated. Correlations that make electrons heavier are left out."], "structure": {"cell": {"a": 17.113, "b": 5.124, "c": 7.607, "beta": 110.37}, "sites": [["Ba", "4i", 0.1317, 0, 0.6046], ["Ca", "2a", 0, 0, 0], ["In", "4i", 0.3371, 0, 1.0022], ["Bi", "4i", 0.2071, 0, 0.2112], ["Bi", "4i", 0.492, 0, 0.7227]], "relaxed_in": "r²SCAN+rVV10", "starting_structure": "a calculated one from the Alexandria database"}, "values": {"plasma_frequency_eV": 3.07, "rms_fermi_velocity_1e5_m_per_s": 7.96, "resistivity_times_mean_free_path_1e-16_ohm_m2": 44.3, "lowest_plasma_frequency_eV": 0.86, "highest_plasma_frequency_eV": 3.86, "resistivity_times_mean_free_path_along_best_axis_1e-16_ohm_m2": 30.9, "resistivity_times_mean_free_path_along_worst_axis_1e-16_ohm_m2": 339}, "ground_state": {"method": "r²SCAN+rVV10", "program": "dft", "energy_above_hull_meV_per_atom": 0, "magnetic_order": "none"}, "notes_on_the_results": {"notes": ["The plasma frequency is 3.86 eV along c, 3.55 along b and 0.86 normal to the bc plane, with a root mean square of 3.07. On their own k-mesh, these sums have 0.20 states per eV and atom at the Fermi level.", "The resistivity times λ is 30.9 × 10⁻¹⁶ Ω m² along c, 31.0 along b and 339 normal to the bc plane, with a harmonic mean of 44.3.", "The remaining notes are on the crystal's structure and ground state.", "Spin–orbit coupling takes the ground state's density of states at the Fermi level from 0.20 to 0.25 per eV per atom."]}, "run_times": {"this_property": ["r²SCAN+rVV10 single point with band energies, 5 runs (9 atoms, 160 k-points): from 16 s (bands at 70 k-points) to 28 s (bands at 320 k-points) on 16 vCPUs, summing to 1.9 min.", "BoltzTraP2, band interpolation and Boltzmann transport, 3 runs (9 atoms, 3 bands): from 4 s (70 irreducible k-points) to 7 s (524 irreducible k-points) on 4 vCPUs (AMD EPYC), summing to 16 s.", "Together these used 31 vCPU-minutes."]}}